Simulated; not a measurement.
{"formula": "La6RuRh2Pt", "space_group": "R3", "property": "orbital make-up of the electronic states", "method": {"name": "r²SCAN, with Löwdin's projections of the states", "program": "our DFT code", "known_error": "In our tests on 61 crystals, our DFT code and VASP agreed within 0.05 eV on a centre and 1 point on a share nine times in ten, but another choice of orbitals often changes a share by 10 to 60% of itself, and typically moves a centre by 0.1 eV, or by 0.3 for an early metal's d and 0.7 for a metal's p."}, "notes": ["Our DFT code projects the states on free atoms' orbitals, made orthogonal by Löwdin's method, and our own script averages over energy, so counts and shares are approximate.", "A shell's centre is the mean energy of the middle 80% of its filled states, over all its element's atoms, and its marks are the means around their 10% and 90% points. Its count includes its share of the bonds, so a formally empty shell has one too.", "Energies are from the Fermi level, and states are counted down to −12 eV, or −17 for La 5d. A shell may have gaps between its marks, so its centre is a mean and needn't be a level. Weight in a distant band can pull a mark far out, and the centre too.", "Densities of states are of both spins, and are converged to about 5%, except beside narrow peaks and in dips. Those at the Fermi level are averaged over about 0.1 eV, so beside a steep edge they take in its tail.", "The rest of the states lies in shells that aren't named, such as most elements' outer s, or in no orbital, as between the atoms. Most metals' empty p shells aren't projected on, so their neighbours' counts and shares take in part of that weight.", "The d shell of La is wide enough to take in part of the neighbours' states, so its weight in the filled states and at the Fermi level can be too high.", "The f shell of La is empty in the free atom, so its count is mixed in from other states, and its weight in the filled states and at the Fermi level depends much on the projection.", "These states are calculated without spin–orbit coupling, which would split Pt 5d."], "structure": {"cell": {"a": 7.202, "c": 19.869}, "sites": [["La", "9b", 0.002, 0.6614, 0], ["La", "9b", 0.0094, 0.3364, 0.1629], ["Ru", "3a", 0, 0, 0.4111], ["Rh", "3a", 0, 0, 0.2501], ["Rh", "3a", 0, 0, 0.7526], ["Pt", "3a", 0, 0, 0.9129]], "relaxed_in": "r²SCAN", "starting_structure": "a calculated one from the Alexandria database"}, "values": {"filled_shells": {"La 5d": {"electrons_per_atom": 2.0, "centre_eV": -2.0, "lower_mark_eV": -3.8, "upper_mark_eV": -0.4}, "La 4f": {"electrons_per_atom": 0.2, "centre_eV": -2.01, "lower_mark_eV": -3.5, "upper_mark_eV": -0.4}, "Ru 4d": {"electrons_per_atom": 7.4, "centre_eV": -1.92, "lower_mark_eV": -3.0, "upper_mark_eV": -1.4}, "Rh 4d": {"electrons_per_atom": 8.4, "centre_eV": -2.55, "lower_mark_eV": -3.2, "upper_mark_eV": -1.8}, "Pt 5d": {"electrons_per_atom": 8.9, "centre_eV": -3.75, "lower_mark_eV": -4.0, "upper_mark_eV": -2.7}}, "states_at_the_fermi_level_per_eV_per_atom": 0.49, "mean_states_per_eV_per_atom_in_ranges_from_the_fermi_level": {"−1.5 to 0 eV": 0.58, "−0.3 to 0 eV": 0.53, "0 to 0.3 eV": 0.56, "0 to 1.5 eV": 1.2}, "shares_at_the_fermi_level_percent": {"La 5d": 61, "La 4f": 6, "Rh 4d": 5, "Ru 4d": 4, "Pt 5d": 2, "the rest": 23}, "states_at_the_fermi_level_per_eV_per_atom_of_its_element": {"La 5d": 0.49, "La 4f": 0.051, "Ru 4d": 0.18, "Rh 4d": 0.13, "Pt 5d": 0.073}}, "ground_state": {"method": "r²SCAN", "program": "our DFT code", "energy_above_hull_meV_per_atom": 44, "magnetic_order": "none"}, "notes_on_the_results": {"notes": ["Within 1.5 eV of the Fermi level the density of states, per eV and atom and averaged over about 0.1 eV, is highest (1.89) at +1.25 eV. Within 1.5 eV of the Fermi level it is lowest (0.43) at +0.05 eV."]}, "run_times": {"this_property": ["Our DFT code, r²SCAN single point with density of states (10 atoms, 6×6×6 k-mesh, 11×11×11 k-mesh for the density of states): 90 s on 16 vCPUs (AMD EPYC)."]}}